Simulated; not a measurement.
{"formula": "KInThBr6", "space_group": "P-31c", "property": "relaxed structure and formation energy", "method": {"name": "r²SCAN+rVV10", "program": "our DFT code"}, "notes": ["A learned potential took the relaxation's first steps, and DFT finished it. No distortion of lower symmetry was looked for, except any that an order of spins or orbitals brings, so the crystal may be unstable against one.", "The values with spin–orbit coupling rest on a further run, with no atom moved. All the others leave it out. In our tests on ThN and ThTe, the coupling raised the formation energy by 0.01 eV per atom in our DFT code, but by 0.06 and 0.03 in VASP.", "The hull is built from a list of measured and predicted phases of these elements, in the same method. Most of those were relaxed by a learned potential and then loosely by DFT, which in a few left the potential's cell as it was.", "In our tests the cohesive energies of Th to Cm missed by up to 1 eV per atom.", "The formation energy is relative to bcc K, fcc In, fcc Th and solid Br₂.", "Our list of phases has no other structure of this formula, so none was compared.", "Thorium has no stable isotope, so this crystal is radioactive.", "The gap of a halide in r²SCAN+rVV10 is typically 25 to 35% too narrow, by our tests."], "values": {"formation_energy_eV_per_atom": -1.672, "energy_above_hull_meV_per_atom": 42, "cohesive_energy_eV_per_atom": 3.76, "band_gap_eV": 3.38, "gap_is_direct": true, "least_direct_gap_eV": 3.38, "density_g_per_cm3": 4.08, "volume_Å3_per_atom": 39.11, "magnetic_order": "none", "formation_energy_with_spin_orbit_eV_per_atom": -1.668, "band_gap_with_spin_orbit_eV": 3.28, "least_direct_gap_with_spin_orbit_eV": 3.28, "dimensions_of_bonding": 3, "is_polar": false, "nearest_neighbours_Å": {"Th–Br": 2.84, "In–Br": 3.25, "K–Br": 3.26}, "neighbours": {"K": "6 Br at 3.26 Å [KBr₆ octahedron, angles 81 to 99°]", "In": "6 Br at 3.25 Å [InBr₆ octahedron, angles 75 to 98°]", "Th": "6 Br at 2.84 Å [ThBr₆ octahedron]", "Br": "1 Th at 2.84 Å, 1 In at 3.25 Å and 1 K at 3.26 Å"}, "lowest_mixture_of_other_formulas": [{"formula": "In2ThBr6", "space_group": "C2/c", "share_of_atoms": 0.5, "formation_energy_eV_per_atom": -1.43, "structure_is_from": "the Materials Project"}, {"formula": "K2ThBr6", "space_group": "P2_1/c", "share_of_atoms": 0.5, "formation_energy_eV_per_atom": -1.998, "structure_is_from": "Alexandria"}], "energy_above_that_mixture_meV_per_atom": 42}, "structure": {"cell": {"a": 8.015, "c": 12.653}, "sites": [["K", "2b", 0, 0, 0], ["In", "2c", "1/3", "2/3", 0.25], ["Th", "2d", "2/3", "1/3", 0.25], ["Br", "12i", 0.0385, 0.3753, 0.6234]], "relaxed_in": "r²SCAN+rVV10", "before_relaxation": {"source": "a calculated one from the Alexandria database", "space_group": "P-31c", "cell": {"a": 8.108, "c": 13.637}, "sites": [["K", "2b", 0, 0, 0], ["In", "2c", "1/3", "2/3", 0.25], ["Th", "2d", "2/3", "1/3", 0.25], ["Br", "12i", 0.042, 0.378, 0.6311]]}}, "notes_on_the_results": {"notes": ["Through its 6 Br, In shares edges with 3 Th. Through its 6 Br, Th shares edges with 3 In. That count leaves out K.", "No moments survive from a start with parallel spins.", "The band gap is direct, at M. The valence bands are as high at a point near k = (0.37, −0.19, 0.15), to within 0.01 eV. Here k is in the reciprocal axes of the conventional cell."], "on_the_method": {"known_error": "On compounds with a large volume per atom in our tests, it missed measured formation enthalpies by 0.06 eV per atom and volumes by 1.7% on average. Its competing phases and elements may have used any of our builds. Put on one zero, their energies agreed within 0.13 meV per atom in nine of ten, but about one magnetic run in fifty ended in another state."}}, "run_times": {"relaxation_and_ground_state": ["The learned potential PET-MAD, first guess at the structure, which DFT may not use (18 atoms): 11 s on 4 vCPUs (AMD EPYC).", "Our DFT code, r²SCAN+rVV10 single point, 2 runs (18 atoms): 20 s (12 k-points) and 48 s (18 k-points, spin-polarised) on 4 vCPUs (Intel Xeon).", "Our DFT code, r²SCAN+rVV10 relaxation, 2 runs (18 atoms): 12 s (75 k-points, 2 steps) and 14 s (18 k-points, 6 steps) on 16 vCPUs (Intel Xeon).", "Our DFT code, r²SCAN+rVV10 single point with band energies, 2 runs (18 atoms, 18 k-points): 12 s (bands at 29 k-points) and 16 s (bands at 34 k-points) on 16 vCPUs (Intel Xeon).", "Our DFT code, r²SCAN+rVV10+SOC single point with band energies (18 atoms, 12 k-points, bands at 10 k-points): 25 s on 16 vCPUs (Intel Xeon).", "Together these used 26 vCPU-minutes."]}}